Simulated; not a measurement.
{"formula": "V2C", "space_group": "Pbcn", "property": "optical response and colour of a metal", "method": {"name": "r²SCAN", "program": "dft", "known_error": "In our tests on 21 metals, its reflectance near 633 nm missed the measured one by 4 percentage points in the median, but by 19 to 28 in copper, TiN and AuAl₂, and in an earlier test by 38 in VN."}, "notes": ["The spectrum is that of independent particles, without local fields or spin–orbit coupling. The free electrons' damping isn't calculated, but taken as 0.1 eV. The transitions between bands are smeared by 0.1 eV, and their lifetimes, which would smooth peaks and dips, are left out.", "A reflectance is a flat surface's at normal incidence, and the colour is that of its mirror reflection in daylight. They and ε are means over polarisations. The film is free-standing and has that mean ε, and the sunlight is AM1.5G. The sphere is far smaller than the wavelength, and a value for a range is a mean over photon energy.", "The lowest plasmon is taken as the first energy at which ε₁ rises through zero with an ε₂ under 2, or under 5 if that zero is sharp. The strongest peak of energy loss can lie far higher. Over 8 eV ε₁ often grazes zero, so the plasmon can be many eV wide, and another zero could have counted. Its energy hasn't been tested against measurement.", "The remaining notes are on the crystal's structure and ground state.", "A real form can lie above another if it is made at high pressure or temperature. DFT can also misrank two forms, as r²SCAN puts rutile above anatase, and hcp Co above bcc."], "caution": "The crystal's structure or ground state is in some doubt; see the notes after the results.", "structure": {"cell": {"a": 4.511, "b": 5.738, "c": 5.002}, "sites": [["V", "8d", 0.2427, 0.1169, 0.0757], ["C", "4c", 0, 0.3746, 0.25]], "relaxed_in": "r²SCAN", "starting_structure": "a measured one from the Crystallography Open Database"}, "values": {"unscreened_plasma_energy_of_free_electrons_eV": 2.51, "least_unscreened_plasma_energy_over_polarisations_eV": 2.07, "polarisation_of_plasmon_and_onset": "along c", "lowest_plasmon_eV": 16.21, "interband_onset_eV": null, "reflectance_percent": {"450 nm": 53, "550 nm": 56, "633 nm": 57, "650 nm": 57}, "permittivity_at_633_nm": {"ε1": 3.5, "ε2": 28}, "interband_ε2": {"0.5 eV": 65, "0.75 eV": 57, "1 eV": 45, "1.25 eV": 35, "1.5 eV": 32, "2 eV": 28, "3 eV": 19, "5 eV": 9.7}, "colour_CIELAB": {"L*": 80, "a*": 1, "b*": 3, "C*": 3}, "sunlight_absorbed_by_an_opaque_piece_percent": 41, "daylight_through_a_10_nm_film_percent": 18, "width_of_hyperbolic_range_eV": 0.0, "absorption_of_a_small_sphere_in_water_um2_per_um3": {"400 to 700 nm": 12, "700 to 1350 nm": 3.9}, "mean_interband_ε2_from_800_to_2500_nm": 45}, "ground_state": {"method": "r²SCAN", "program": "dft", "energy_above_hull_meV_per_atom": 9, "magnetic_order": "none"}, "notes_on_the_results": {"notes": ["The free electrons' plasma energy is 2.51 eV (2.6 along a, 2.1 along b and 2.8 along c). The plasmon is given for light polarised along c, where the crystal conducts best. That polarisation's ε₁ first rises through zero at 0.44 eV, but with an ε₂ of 75 that is too damped to count as a plasmon. The lowest zero that is sharp, or has little loss, is the plasmon at 16.21 eV.", "Up to 8 eV, the mean ε₂ of the transitions between bands has a local peak of 13 at 5.7 eV. For light polarised along c, the ε₂ of the transitions between bands is already over 1 at 0.3 eV, the lowest energy that is looked at, so no onset is given. A clear window, in which it stays under 1 just above the plasmon, is looked for only where the plasmon lies under 5 eV.", "At 633 nm, by axis, ε is 6.6 + 27i along a, −0.54 + 29i along b and 4.4 + 29i along c. Depending on the polarisation, it reflects 55% along a, 60% along b and 57% along c, a contrast of 4 points by the unrounded values.", "Between 0.5 and 5 eV, a small sphere of it in water absorbs with its most prominent peak at 4.72 eV, where its cross-section for each volume is 47 μm² per μm³ and ε is −0.51 + 8.1i for the polarisation that absorbs most. The sphere's plasmon needs ε₁ near −3.5 and a small ε₂.", "From 5.31 eV to 5.97 eV, ε₁ is negative for one polarisation and positive for another, and that is the widest of several such stretches. But to count as hyperbolic it has to be larger in size than ε₂ in both, and no such range is 0.05 eV wide. Within that stretch it comes nearest at 5.78 eV, where ε is −1.7 + 13i along a, −1.4 + 12i along b and 1.7 + 13i along c.", "The remaining notes are on the crystal's structure and ground state.", "The crystal lies 9 meV per atom above another structure of this formula, one built by analogy with a form of Nb₂C, in space group Pnma."]}, "run_times": {"this_property": ["r²SCAN single point with independent-particle optics (12 atoms, 480 k-points, 84 empty bands): 22 min on 4 vCPUs (AMD EPYC)."]}}